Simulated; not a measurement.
{"formula": "Bi4O4Se3", "space_group": "Amm2", "property": "effective masses", "method": {"name": "r²SCAN without spin–orbit coupling or phonons, as the bare bands' conductivity masses, averaged over each edge's carriers at 300 K", "program": "The DFT code and BoltzTraP2 26.3.1"}, "notes": ["A carrier's mass is the harmonic mean over directions.", "The distance to the next band is the least at one k-point, among the states within 0.1 eV of the edge.", "Spin–orbit coupling on its heavy atoms can change the masses markedly.", "Values are capped at 50 mₑ. A heavier mass is only rough, and the interpolation's noise can make it far too light.", "Coordinates of k are in the reciprocal axes of the conventional cell.", "The remaining notes are on the crystal's structure and ground state.", "The ground state's two gaps alone don't show whether spin–orbit coupling has inverted the bands.", "Without spin–orbit coupling, the gap in r²SCAN of a compound of Pb, Bi or Po can be far wider than the real one, as it is in PbTe and Bi₂Te₃.", "With spin–orbit coupling a gap in r²SCAN is usually too narrow, unless the bands are inverted, so it needn't be nearer the real one than the gap without."], "caution": "Some of these results are doubtful; see the notes after them.", "structure": {"cell": {"a": 8.379, "b": 3.923, "c": 13.283}, "sites": [["Bi", "2a", 0, 0, 0], ["Bi", "2b", 0.5, 0, 0.0165], ["Bi", "4c", 0.2324, 0, 0.6879], ["O", "2a", 0, 0, 0.5824], ["O", "2b", 0.5, 0, 0.612], ["O", "4c", 0.2402, 0, 0.0848], ["Se", "2a", 0, 0, 0.2968], ["Se", "4c", 0.3542, 0, 0.3516]], "relaxed_in": "r²SCAN", "starting_structure": "a calculated one, made by putting other elements into a structure from the Materials Project or the Crystallography Open Database and relaxing it with the learned potential PET-OMat"}, "values": {"electron_mass_mₑ": 0.46, "electron_masses_by_direction_mₑ": {"along b": 0.19, "along c": 1.5, "along a": 1.6}, "electron_density_of_states_mass_mₑ": 0.92, "effective_density_of_conduction_states_at_300_K_per_cm3": 2.2e+19, "conduction_bottom_at": "Γ", "distance_to_the_next_conduction_band_eV": 0.95, "hole_mass_mₑ": 0.54, "hole_masses_by_direction_mₑ": {"along b": 0.26, "along a": 0.58, "along c": "over 50"}, "hole_density_of_states_mass_mₑ": 1.3, "effective_density_of_valence_states_at_300_K_per_cm3": 3.9e+19, "valence_top_at": "zone-boundary point k = (0.5, 0, 1)", "distance_to_the_next_valence_band_eV": 0.78}, "ground_state": {"method": "r²SCAN", "program": "dft", "energy_above_hull_meV_per_atom": 49, "magnetic_order": "none"}, "notes_on_the_results": {"notes": ["Holes, whose edge lies at the zone-boundary point k = (0.5, 0, 1): 0.26 mₑ along b, 0.58 along a and 60 along c, with a harmonic mean of 0.54. Their density-of-states mass, with all bands and valleys, is 1.34 mₑ. At the edge's own wavevector, the next band lies 0.90 eV lower. Among the states within 0.1 eV of the edge, that vertical distance falls to about 0.78 eV.", "With spin–orbit coupling the conduction bottom is at a point near k = (0.32, 0, 1), so the electrons' masses may differ from these."], "on_the_method": {"known_error": "Spin–orbit coupling takes much of this crystal's gap, so these masses can be far off, which our tests don't cover."}}, "run_times": {"this_property": ["r²SCAN single point with band energies (11 atoms, 120 k-points, bands at 66 k-points): 35 s on 4 vCPUs (AMD EPYC).", "r²SCAN single point with band energies, 5 runs (11 atoms, 120 k-points): from 17 s (bands at 245 k-points) to 44 s (bands at 320 k-points) on 16 vCPUs, summing to 2.5 min.", "BoltzTraP2, band interpolation and Boltzmann transport (11 atoms, 2 bands, 772 irreducible k-points): 27 s on 4 vCPUs (AMD EPYC).", "Together these used 45 vCPU-minutes."]}}